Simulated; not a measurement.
{"property": "formation energy and charge levels of a defect in a 2D semiconductor or insulator", "host": "monolayer MoTe₂ (2H)", "formula": "MoTe2", "defect": "the atoms of CH on a site of Te", "symbol": "CH_Te", "series": ["Groups on a site of Te, in monolayer MoTe₂, with what is put in changing", "Monolayers with CH on the site of an anion, with the host changing"], "method": "Plane-wave PAW DFT in our DFT code, on a free-standing monolayer that repeats only in its plane, with no symmetry and no vibrations. r²SCAN+rVV10 made 91 rough relaxations in a cell of 36 sites at one k-point, from different sites, remade bonds, random moves and net spins, and from the lowest neutral shapes among 120 relaxations in the learned potential PET-MAD and in another. r²SCAN+rVV10 relaxed the lowest few at each charge in the main cell of 108 sites at Γ, and HSE06, which has no dispersion here, relaxed the lowest few of those, and each charge's shape at the next. r²SCAN+rVV10 also tried HSE06's lowest. rev-vdW-DF2 relaxed only r²SCAN+rVV10's lowest, or failing that HSE06's. Each of these three functionals has its own lattice, which is held. Forces were brought under 0.025 eV/Å. The charges from −2 to +2 were tried. The screened hybrid is a single point on HSE06's structure. It is r²SCAN with a share of exact exchange that follows the sheet's calculated screening, from 5% at short range to 100% at long range. Spin–orbit coupling is only in the values that name it, which are single points with any moment along the normal. Each listed charge's lowest state in the main cell was tested by our DFT code's search for lower electronic states. A charged cell is corrected to a lone defect by our own form of the dielectric-slab correction (after Komsa and others, Phys. Rev. X 4, 031044), with r²SCAN+rVV10's static polarisabilities and the far atoms' potentials. The large cell has 243 sites.", "lab_check_and_known_error": "This kind missed its lab check for levels, sites and ionisation energies, and passed it for the type of doping. The levels were measured by tunnelling in Mo and W dichalcogenides on substrates, while these sheets are free, and are themselves uncertain by 0.1 to 0.35 eV. With spin–orbit shifts added, HSE06's one-electron levels missed 21 measured depths by 0.30 eV on average (14% of the gap, against a mark of 10%), mostly by being shallower, and ordered 87% of clearly different pairs rightly. Its charge transition levels missed 12 by 0.29 eV (15%), the screened hybrid's by 0.27 (14%), and both ordered only 55% rightly. HSE06 had the measured type of doping in 24 of 26 cases, and the site, shape or spin in 10 of 14, some of them measured on thicker crystals, and two hosts' ionisation energies missed by 3% on average. Before doubtful measurements were set aside those were 25 of 29, 10 of 15 and, for three hosts, 6%. No formation energy was checked against a measurement. In r²SCAN+rVV10, and mostly in Mo and W dichalcogenides, a cell about twice as large moved formation energies and levels by 0.02 eV on average (under 1% of the mean energy or gap), though a shallow carrier's can move by 0.2. In that functional VASP repeated 49 formation energies to 0.02 eV on average (0.7% of their mean size), and 99 levels to under 0.01 eV (0.3% of the gap). In 59 cases from across this kind, a search with three times the starts found an HSE06 state that was over 0.1 eV lower (4% of a typical gap) at 10 of 195 charges, by up to 0.85 eV, though at none in a Mo or W dichalcogenide.", "definitions": "A defect counts as named while its guests stay near their sites and no other atom leaves its own by most of a bond. Other defects of the same atoms, such as swaps, weren't searched in full. Charge transition levels are thermodynamic, between the lowest shapes and spins found at each charge, and include the weakly screened energy of charging a sheet in vacuum. Of the band gaps, only the screened hybrid's and G₀W₀'s have that energy too, so a level just beyond another method's edge (a negative depth) can be inside a free sheet's gap. The screened hybrid's depths can be a few tenths of an eV too large, as its gap is mostly wider than G₀W₀'s and lacks spin–orbit coupling. A substrate or a dielectric would narrow the gap, and make donors and acceptors shallower. A carrier spreads over the cell if its mean weight on the outer half of the atoms is over 60% of that on all. A charge that is only such a carrier isn't counted, and a method that doesn't hold a charge has no value for its levels. A defect that is positive at mid-gap acts as a donor, and one that is negative as an acceptor, while a neutral one may still be a deep trap. There two charges are given where a level lies within 0.1 eV, and a neutral defect's spread carrier counts as given up. The screening length is 2π times the in-plane polarisability. One-electron levels are Kohn–Sham eigenvalues above that method's valence band, aligned by the far atoms with no charge correction. They're among the ten bands on either side of the last filled one, less those that spread over the cell. Without spin or spin–orbit coupling each holds two electrons. HSE06's solid reservoirs have r²SCAN+rVV10's cells, which are scaled to its own minimum unless they hold layers, chains or molecules. In a limit that is rich in one of the host's elements, the monolayer sets the other's, and no further compound is considered. A method in which the monolayer is unstable against its elements has no such limits. Heights count from the bent sheet, and nearest atoms are in Å from the defect's middle, with z along the normal. Moments are Hirshfeld's. A small v is a vacancy.", "notes": ["CH_Te(+1) is counted, in r²SCAN+rVV10 and the runs that start from it, with another shape. There: One C lies 1.03 Å inwards and 0.12 Å sideways from a site of Te, with 1 H at 1.18 Å and 3 Mo at 2.03 (×2) and 2.12 Å. One H lies 0.22 Å inwards and 0.74 Å sideways from a site of Te, with 1 C at 1.18 Å and 1 Mo at 1.93 Å.", "At the charge +2, r²SCAN+rVV10 didn't hold a further hole at the defect.", "In r²SCAN+rVV10 the level to the charge -2 lies well inside the conduction band, and isn't listed.", "In the screened hybrid the charge +1 is stable over less than 0.15 eV, which is within the method's error."], "host_values": {"lattice_constants_Å": {"HSE06": [3.512], "r²SCAN+rVV10": [3.54], "rev-vdW-DF2": [3.538]}, "bonds_in_HSE06_Å": {"Mo–Te": [2.7]}, "band_gap_eV": {"HSE06": 1.57, "screened hybrid": 1.9, "r²SCAN+rVV10": 1.17, "rev-vdW-DF2": 1.11, "r²SCAN+rVV10 with spin–orbit coupling": 1.04, "G₀W₀ from r²SCAN, on HSE06's structure": 1.67}, "valence_band_from_the_vacuum_eV": {"HSE06": -5.22, "screened hybrid": -5.4, "r²SCAN+rVV10": -5.08, "rev-vdW-DF2": -5.08, "r²SCAN+rVV10 with spin–orbit coupling": -4.95}, "static_screening_length_in_r²SCAN+rVV10_Å": 67.6, "carriers_trapped_by_the_perfect_sheet": {"about": "In the same cells and methods, the sheet with no defect was searched for a pair of holes or of electrons that traps itself, from joined atoms and broken bonds, and in HSE06 for a single carrier, from a few distortions. A positive depth means that they are lower trapped than in the band, and a negative one that the state is metastable. No barrier to trapping was calculated, and none of this was checked against a measurement.", "states": [{"carriers": "an electron", "structure_in_HSE06": "No bond is made or broken. The largest moment is 0.78 μB, on Mo.", "transition": "(0/-1)", "below_the_conduction_band_eV": {"HSE06": -0.06, "screened hybrid": 0.02}}, {"carriers": "two electrons", "structure_in_HSE06": "No bond is made or broken. The largest moment is 0.80 μB, on Mo.", "transition": "(0/-2)", "below_the_conduction_band_eV": {"HSE06": -0.33, "screened hybrid": -0.24}}]}, "formation_energy_eV_per_formula_unit": {"HSE06": -1.0, "r²SCAN+rVV10": -0.66, "rev-vdW-DF2": -0.53}}, "formation_energy_when_neutral_eV": {"caution": "Some of these results are doubtful; see the notes after them.", "from graphite, H₂ gas and solid Te (P3_121)": {"HSE06": 2.09, "r²SCAN+rVV10": 1.89, "rev-vdW-DF2": 1.79, "r²SCAN+rVV10 in the large cell": 1.9}, "on the two limits": "They are lower bounds, since a guest's own compounds with the host's elements may form first, which can raise them by several eV.", "Mo-rich, with C from graphite and H from H₂ gas": {"HSE06": 1.59, "r²SCAN+rVV10": 1.56, "rev-vdW-DF2": 1.53}, "Te-rich, with C from graphite and H from H₂ gas": {"HSE06": 2.09, "r²SCAN+rVV10": 1.89, "rev-vdW-DF2": 1.79}, "notes_on_the_results": {"caution": ["In r²SCAN+rVV10 and rev-vdW-DF2 a carrier spreads over the cell, unlike in HSE06."]}}, "charge_with_the_Fermi_level_at_mid_gap": {"HSE06": "-1", "screened hybrid": "-1", "r²SCAN+rVV10": "-1", "rev-vdW-DF2": "-1"}, "charges_stable_within_the_gap": {"HSE06": [0, -1], "screened hybrid": [1, 0, -1]}, "charge_transition_levels": [{"transition": "(+1/0)", "caution": "Some of these results are doubtful; see the notes after them.", "from_the_vacuum_eV": {"HSE06": -5.37, "screened hybrid": -5.34, "r²SCAN+rVV10": -5.66, "rev-vdW-DF2": -5.65, "r²SCAN+rVV10 with spin–orbit coupling": -5.71, "r²SCAN+rVV10 in the large cell": -5.64}, "above_the_valence_band_eV": {"HSE06": -0.16, "screened hybrid": 0.06, "r²SCAN+rVV10": -0.59, "rev-vdW-DF2": -0.57, "r²SCAN+rVV10 with spin–orbit coupling": -0.76, "r²SCAN+rVV10 in the large cell": -0.56}, "below_the_conduction_band_eV": {"HSE06": 1.73, "screened hybrid": 1.84, "r²SCAN+rVV10": 1.76, "rev-vdW-DF2": 1.68, "r²SCAN+rVV10 with spin–orbit coupling": 1.8, "r²SCAN+rVV10 in the large cell": 1.74}, "notes_on_the_results": {"caution": ["In r²SCAN+rVV10, rev-vdW-DF2 and r²SCAN+rVV10 with spin–orbit coupling a carrier spreads over the cell, unlike in HSE06. At the charge +1, r²SCAN+rVV10 has another shape or spin than HSE06, and rev-vdW-DF2 starts from that. At the charge +1 the carrier is lower when spread over the cell in r²SCAN+rVV10, where a higher state that holds it is counted."]}}, {"transition": "(0/-1)", "caution": "Some of these results are doubtful; see the notes after them.", "from_the_vacuum_eV": {"HSE06": -4.8, "screened hybrid": -4.75, "r²SCAN+rVV10": -4.75, "rev-vdW-DF2": -4.77, "r²SCAN+rVV10 with spin–orbit coupling": -4.66, "r²SCAN+rVV10 in the large cell": -4.78}, "above_the_valence_band_eV": {"HSE06": 0.42, "screened hybrid": 0.65, "r²SCAN+rVV10": 0.33, "rev-vdW-DF2": 0.31, "r²SCAN+rVV10 with spin–orbit coupling": 0.29, "r²SCAN+rVV10 in the large cell": 0.29}, "below_the_conduction_band_eV": {"HSE06": 1.15, "screened hybrid": 1.26, "r²SCAN+rVV10": 0.85, "rev-vdW-DF2": 0.8, "r²SCAN+rVV10 with spin–orbit coupling": 0.75, "r²SCAN+rVV10 in the large cell": 0.88}, "notes_on_the_results": {"caution": ["In r²SCAN+rVV10, rev-vdW-DF2 and r²SCAN+rVV10 with spin–orbit coupling a carrier spreads over the cell, unlike in HSE06."]}}], "agreement_of_the_methods": "HSE06, r²SCAN+rVV10 and rev-vdW-DF2 agree on the sign of the formation energy from the elements, and span 0.30 eV, or 14% of the largest. HSE06, screened hybrid, r²SCAN+rVV10 and rev-vdW-DF2 agree on its charge at mid-gap. From the vacuum, the 4 functionals' (+1/0) levels span 0.32 eV, or 20% of HSE06's gap. From the vacuum, the 4 functionals' (0/-1) levels span 0.05 eV, or 3% of HSE06's gap.", "states": [{"charge": 1, "method": "HSE06", "net_spin_μB": 0, "structure": "One C lies 0.80 Å inwards from a site of Te, with 1 H at 1.09 Å and 3 Mo at 2.08 and 2.16 (×2) Å. One H lies 0.29 Å outwards from a site of Te, with 1 C at 1.09 Å. Of the host's atoms, these have drawn together: Mo–Mo from 3.51 to 3.10 Å.", "Bader_charges_e": ["C -0.93", "H +0.04"], "one_electron_levels_in_the_gap_eV": {"HSE06": ["0.34: empty, 62% on Mo, 33% on Te"], "r²SCAN+rVV10 with spin–orbit coupling": ["0.13 (×2): empty"]}, "charge_correction_eV": 0.63, "nearest_atoms": ["C 0.01 0.01 0.89", "H -0.01 -0.01 1.98", "Mo 1.58 0.91 -0.14", "Mo -0.15 -1.87 -0.15", "Mo -1.70 0.81 -0.15", "Te -0.03 -0.02 -2.11", "Te -1.71 2.90 1.66", "Te 1.65 -2.93 1.66", "Te -1.70 -2.94 1.76", "Te -3.40 0.00 1.76", "Te 1.70 2.92 1.71", "Te 3.38 0.01 1.71", "Mo -3.39 -1.95 -0.09", "Mo 3.52 -2.01 -0.06", "Mo 0.02 4.05 -0.06"], "next_states_found": [{"higher_by_eV": {"HSE06": 0.31}, "net_spin_μB": 0, "structure": "One C lies 1.05 Å inwards and 0.11 Å sideways from a site of Te, with 1 H at 1.20 Å and 3 Mo at 2.02 (×2) and 2.10 Å. One H lies 0.25 Å inwards and 0.77 Å sideways from a site of Te, with 1 C at 1.20 Å and 1 Mo at 1.88 Å."}, {"higher_by_eV": {"HSE06": 0.38}, "net_spin_μB": 0, "structure": "One C lies 1.16 Å inwards and 0.07 Å sideways from a site of Te, with 3 Mo at 1.99 and 2.04 (×2) Å. One H lies 0.12 Å from the sheet's middle plane, in a hollow, with 3 Mo at 1.95 and 1.97 (×2) Å."}]}, {"charge": 0, "method": "HSE06", "net_spin_μB": 1, "structure": "One C lies 0.81 Å inwards from a site of Te, with 1 H at 1.09 Å and 3 Mo at 2.10 and 2.14 (×2) Å. One H lies 0.28 Å outwards from a site of Te, with 1 C at 1.09 Å.", "largest_moments_μB": ["Mo 0.22", "Mo 0.22", "Mo 0.11", "Mo 0.09", "Mo 0.09", "Mo -0.07", "Mo -0.07"], "Bader_charges_e": ["C -0.93", "H +0.03"], "one_electron_levels_in_the_gap_eV": {"HSE06": ["0.38: down, empty, 66% on Mo, 30% on Te"], "r²SCAN+rVV10 with spin–orbit coupling": []}, "nearest_atoms": ["C 0.01 0.00 0.88", "H -0.01 0.00 1.97", "Mo 1.59 0.92 -0.15", "Mo -0.06 -1.86 -0.15", "Mo -1.64 0.88 -0.15", "Te -0.01 -0.01 -2.12", "Te 1.68 -2.93 1.68", "Te -1.70 2.92 1.68", "Te 3.39 0.01 1.70", "Te 1.71 2.93 1.70", "Te -1.69 -2.93 1.72", "Te -3.39 0.01 1.72", "Mo -3.46 -2.00 -0.08", "Mo 0.02 4.06 -0.06", "Mo 3.53 -2.01 -0.06"]}, {"charge": -1, "method": "HSE06", "net_spin_μB": 0, "structure": "One C lies 0.82 Å inwards from a site of Te, with 1 H at 1.09 Å and 3 Mo at 2.12 Å. One H lies 0.27 Å outwards from a site of Te, with 1 C at 1.09 Å.", "Bader_charges_e": ["C -0.94", "H +0.02"], "one_electron_levels_in_the_gap_eV": {"HSE06": [], "r²SCAN+rVV10 with spin–orbit coupling": []}, "charge_correction_eV": 0.65, "nearest_atoms": ["C 0.00 0.00 0.87", "H 0.00 0.00 1.96", "Mo 0.00 -1.85 -0.16", "Mo -1.61 0.93 -0.16", "Mo 1.61 0.93 -0.16", "Te 0.00 0.00 -2.13", "Te -1.68 -2.93 1.69", "Te -1.70 2.92 1.69", "Te 1.68 -2.93 1.69", "Te 3.38 0.01 1.69", "Te 1.70 2.92 1.69", "Te -3.38 0.01 1.69", "Mo 3.51 -2.03 -0.07", "Mo -3.52 -2.03 -0.07", "Mo 0.00 4.06 -0.07"]}], "lowest_neutral_shapes_of_the_search": [{"method": "r²SCAN+rVV10, roughly, in the small cell", "above_the_lowest_eV": 0.0, "net_spin_μB": 1, "structure": "One C lies 0.77 Å inwards from a site of Te, with 1 H at 1.09 Å and 3 Mo at 2.13 Å. One H lies 0.33 Å outwards from a site of Te, with 1 C at 1.09 Å. Of the host's atoms, these have drawn together: Mo–Mo from 3.54 to 3.16 Å."}, {"method": "r²SCAN+rVV10, roughly, in the small cell", "above_the_lowest_eV": 0.86, "net_spin_μB": 1, "structure": "One C lies 0.97 Å inwards from a site of Te, with 3 Mo at 2.01 (×2) and 2.05 Å. One H lies 0.11 Å from the sheet's middle plane, in a hollow, with 3 Mo at 1.94 and 1.97 (×2) Å. Of the host's atoms, these have drawn together: Mo–Mo from 3.54 to 3.14 Å."}, {"method": "r²SCAN+rVV10, roughly, in the small cell", "above_the_lowest_eV": 1.8, "net_spin_μB": 1, "structure": "One C lies 1.53 Å inwards and 1.29 Å sideways from a site of Te, with 3 Mo at 1.95 (×2) and 2.72 Å and 1 Te at 2.32 Å. From it, that site's other neighbours are 1 Mo at 3.54 Å. One H lies 0.66 Å inwards and 1.03 Å sideways from a site of Te, with 1 Mo at 1.69 Å."}, {"method": "r²SCAN+rVV10, roughly, in the small cell", "above_the_lowest_eV": 1.87, "net_spin_μB": 1, "structure": "One C lies 0.97 Å inwards and 0.05 Å sideways from a site of Te, with 3 Mo at 2.02 Å. One H lies 1.45 Å beyond the sheet's outer plane of atoms, in line with a site of Te along the normal, with 1 Te at 1.69 Å. Of the host's atoms, these have drawn together: Mo–Mo from 3.54 to 3.15 Å and Mo–Mo from 3.54 to 3.18 Å."}], "run_times": ["r²SCAN+rVV10 single point in our DFT code (36 atoms): 14 s on 4 vCPUs (AMD EPYC).", "r²SCAN+rVV10 rough relaxations of the search, up to eight in turn, in our DFT code, 14 runs (37 atoms): 159 to 2,450 s each on 4 vCPUs (AMD EPYC, Intel Xeon).", "relaxations with a learned potential, and not DFT (37 atoms): 9 s on one shared H100.", "relaxations with the learned potential PET-MAD, and not DFT (37 atoms): 52 s on 16 vCPUs (Intel Xeon).", "r²SCAN+rVV10 single point in our DFT code, 5 runs (108 to 109 atoms): 46 to 206 s each on 16 vCPUs (AMD EPYC).", "r²SCAN+rVV10 relaxation in our DFT code, 12 runs (109 atoms): 143 to 667 s each on 16 vCPUs (AMD EPYC).", "HSE06 single point in our DFT code (108 atoms): 408 s on 16 vCPUs (AMD EPYC).", "HSE06 relaxation in our DFT code, 2 runs (109 atoms): 268 to 500 s each on 16 vCPUs (AMD EPYC, Intel Xeon).", "HSE06 relaxation in our DFT code, 2 runs (109 atoms): 18 to 41 s each on one H200.", "HSE06 relaxation in our DFT code, 2 runs (109 atoms): 20 to 94 s each on one H100.", "HSE06 search for a lower electronic state in our DFT code (109 atoms): 144 s on one H100.", "r²SCAN+rVV10 search for a lower electronic state in our DFT code, in which at least one calculation stopped for want of memory, 3 runs (109 atoms): 267 to 394 s each on 16 vCPUs (AMD EPYC).", "r²SCAN+rVV10 search for a lower electronic state in our DFT code, 2 runs (109 atoms): 430 to 1,349 s each on 60 vCPUs (Intel Xeon).", "screened hybrid single point in our DFT code (108 atoms): 43 s on one H200.", "screened hybrid single point with a search for a lower electronic state in our DFT code, 2 runs (109 atoms): 77 to 204 s each on one H100.", "rev-vdW-DF2 single point in our DFT code (108 atoms): 52 s on 16 vCPUs (AMD EPYC).", "rev-vdW-DF2 relaxation with a search for a lower electronic state in our DFT code, 3 runs (109 atoms): 96 to 528 s each on 16 vCPUs (AMD EPYC).", "r²SCAN+rVV10 spin–orbit single point in our DFT code (108 atoms): 17 s on one H100.", "r²SCAN+rVV10 spin–orbit single point with a search for a lower electronic state in our DFT code (109 atoms): 31 s on one H100.", "r²SCAN+rVV10 single point in our DFT code (243 atoms): 19 s on one H200.", "r²SCAN+rVV10 relaxation in our DFT code (244 atoms): 30 s on one H100.", "HSE06 search for a lower electronic state in our DFT code, 2 runs (109 atoms): 85 to 101 s each on one H200.", "r²SCAN+rVV10 search for a lower electronic state in our DFT code (109 atoms): 788 s on 16 vCPUs (AMD EPYC).", "r²SCAN+rVV10 spin–orbit single point with a search for a lower electronic state in our DFT code, 2 runs (109 atoms): 31 to 69 s each on one H200.", "r²SCAN+rVV10 relaxation in our DFT code, 2 runs (244 atoms): 27 to 49 s each on one H200.", "r²SCAN+rVV10 search for a lower electronic state in our DFT code (109 atoms): 28 s on one H200.", "screened hybrid single point with a search for a lower electronic state in our DFT code (109 atoms): 73 s on one H200."]}